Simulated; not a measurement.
{"formula": "Ag3PtCl8", "space_group": "C222", "property": "Bader charges", "method": {"name": "r²SCAN+rVV10, with Bader's analysis of the density", "program": "our DFT code", "known_error": "In our tests on over 100 crystals, our DFT code's and VASP's mean charges of an element differed by 0.01 e in the median, and by about 0.3 e at most, in perchlorates, where our DFT code's match a calculation with all the electrons."}, "notes": ["Sites are numbered by element in the order of the structure's list, and are given only where an element's atoms differ by 0.05 e or more.", "A Bader charge is not an oxidation state: in a salt it's usually smaller, and in an alloy it also counts how the atoms share the space.", "Our own script averages the atoms' charges, and gives any maximum of the density on a bond between two like atoms of a non-metal or metalloid to those atoms.", "Electrons between the atoms, as in an electride, count as an atom's unless the density has a maximum there.", "The values leave out spin–orbit coupling.", "The remaining notes are on the crystal's structure and ground state.", "Without a U, r²SCAN+rVV10 can turn an insulating oxide or halide with moments into a metal.", "r²SCAN+rVV10 can give a metal moments that are too large, or that the real one lacks, and can choose the wrong order."], "values": {"mean_charges_e": {"Ag": 0.71, "Pt": 1.08, "Cl": -0.4}, "charges_of_unlike_sites_e": {"Cl1": -0.5, "Cl2": -0.35, "Cl3": -0.38}, "mean_basin_volumes_Å3": {"Ag": 18.3, "Pt": 14.2, "Cl": 27.0}}, "structure": {"cell": {"a": 6.987, "b": 10.76, "c": 7.652}, "sites": [["Ag", "2a", 0, 0, 0], ["Ag", "4k", 0.25, 0.25, 0.7634], ["Pt", "2d", 0, 0, 0.5], ["Cl", "4g", 0, 0.2403, 0], ["Cl", "4h", 0, 0.2169, 0.5], ["Cl", "8l", 0.2408, -0.0041, 0.711]], "relaxed_in": "r²SCAN+rVV10", "starting_structure": "a calculated one from the Alexandria database"}, "ground_state": {"method": "r²SCAN+rVV10", "program": "our DFT code", "energy_above_hull_meV_per_atom": 27, "magnetic_order": "ferromagnetic"}, "notes_on_the_results": {"notes": ["The remaining notes are on the crystal's structure and ground state.", "The ground state's Fermi level lies about 0.6 eV below a gap of about 0.4 eV, with 1 hole between them for every 12 atoms."]}, "run_times": {"this_property": ["Our DFT code, r²SCAN+rVV10 single point with Bader charges (12 atoms, 360 k-points, spin-polarised): 1.9 min on 16 vCPUs (Intel Xeon)."]}}